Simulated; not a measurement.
{"formula": "Nb2PtAu", "space_group": "Cmmm", "property": "relaxed structure and formation energy", "method": {"name": "r²SCAN", "program": "our DFT code", "known_error": "On alloys and other crystals with few anions or none in our tests, it missed measured formation enthalpies by 0.05 eV per atom and volumes by 1.5% on average. Its competing phases and elements may have used any of our builds. Put on one zero, their energies agreed within 0.13 meV per atom in nine of ten, but about one magnetic run in fifty ended in another state."}, "notes": ["A learned potential took the relaxation's first steps, and DFT finished it. No distortion of lower symmetry was looked for, except any that an order of spins or orbitals brings, so the crystal may be unstable against one.", "The values with spin–orbit coupling rest on a further run, with no atom moved. All the others leave it out. In our tests on six compounds, our DFT code and VASP differed by 0.01 eV per atom on average in the coupling's effect on the formation energy.", "The hull is built from a list of measured and predicted phases of these elements, in the same method. Most of those were relaxed by a learned potential and then loosely by DFT, which in a few left the potential's cell as it was.", "In our tests the cohesive energies of 22 transition metals missed by 0.4 eV per atom on average, and a compound carries its elements' errors in proportion.", "The states at the Fermi level are averaged over about 0.1 eV.", "The formation energy is relative to bcc Nb, fcc Pt and fcc Au.", "Our list of phases has no other structure of this formula, so none was compared."], "structure": {"cell": {"a": 5.648, "b": 8.357, "c": 2.832}, "sites": [["Nb", "4e", 0.25, 0.25, 0], ["Pt", "2c", 0.5, 0, 0.5], ["Au", "2d", 0, 0, 0.5]], "relaxed_in": "r²SCAN", "before_relaxation": {"source": "a calculated one from the Alexandria database", "space_group": "Cmmm", "cell": {"a": 5.725, "b": 8.385, "c": 2.846}, "sites": [["Nb", "4e", 0.25, 0.25, 0], ["Pt", "2c", 0.5, 0, 0.5], ["Au", "2d", 0, 0, 0.5]]}}, "values": {"formation_energy_eV_per_atom": -0.41, "energy_above_hull_meV_per_atom": 36, "cohesive_energy_eV_per_atom": 5.9, "band_gap_eV": 0.0, "states_at_fermi_level_per_eV_per_atom": 0.54, "unenhanced_sommerfeld_coefficient_mJ_per_K2_per_mol_of_atoms": 1.28, "density_g_per_cm3": 14.36, "volume_Å3_per_atom": 16.71, "magnetic_order": "none", "formation_energy_with_spin_orbit_eV_per_atom": -0.43, "band_gap_with_spin_orbit_eV": 0.0, "states_at_fermi_level_with_spin_orbit_per_eV_per_atom": 0.54, "dimensions_of_bonding": 3, "is_polar": false, "nearest_neighbours_Å": {"Nb–Nb": 2.82, "Pt–Au": 2.82}, "neighbours": {"Nb": "4 Nb (2 at 2.82 and 2 at 2.83 Å), 4 Au at 2.89 Å and 4 Pt at 2.89 Å [cuboctahedron]", "Pt": "2 Au at 2.82 Å, 2 Pt at 2.83 Å and 8 Nb at 2.89 Å [cuboctahedron]", "Au": "2 Pt at 2.82 Å, 2 Au at 2.83 Å and 8 Nb at 2.89 Å [cuboctahedron]"}, "lowest_mixture_of_other_formulas": [{"formula": "NbPt", "space_group": "P4/mmm", "share_of_atoms": 0.5, "formation_energy_eV_per_atom": -0.71, "structure_is_by_analogy": true}, {"formula": "Nb3Au2", "space_group": "I4/mmm", "share_of_atoms": 0.312, "formation_energy_eV_per_atom": -0.193, "structure_is_from": "the Materials Project"}, {"formula": "NbAu2", "space_group": "P6/mmm", "share_of_atoms": 0.188, "formation_energy_eV_per_atom": -0.168, "structure_is_from": "the Materials Project"}], "energy_above_that_mixture_meV_per_atom": 36}, "notes_on_the_results": {"notes": ["No lower state came from starting with parallel or opposed spins."]}, "run_times": {"relaxation_and_ground_state": ["The learned potential PET-MAD, first guess at the structure, which DFT may not use (4 atoms): 12 s on 4 vCPUs (AMD EPYC).", "Our DFT code, r²SCAN single point, 11 runs: from 6 s (4 atoms, 540 k-points, light settings) to 24 s (8 atoms, 300 k-points, spin-polarised, light settings) on 4 vCPUs (AMD EPYC), summing to 2.5 min.", "Our DFT code, r²SCAN relaxation (4 atoms, 600 k-points, 6 steps): 20 s on 4 vCPUs (AMD EPYC).", "Our DFT code, r²SCAN relaxation (4 atoms, 3,072 k-points, 5 steps): 14 s on 16 vCPUs (AMD EPYC).", "Our DFT code, r²SCAN single point with band energies (4 atoms, 672 k-points, bands at 501 k-points): 15 s on 4 vCPUs (AMD EPYC).", "Our DFT code, r²SCAN single point with density of states (4 atoms, 2,000 k-points): 21 s on 4 vCPUs (AMD EPYC).", "Our DFT code, r²SCAN+SOC single point with density of states (4 atoms, 2,000 k-points): 20 s on 16 vCPUs (AMD EPYC).", "Together these used 24 vCPU-minutes."]}}